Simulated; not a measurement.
{"material": "amorphous CaGeO₃ on 4H-SiC", "family": "amorphous insulators on GaN and silicon carbide", "design": {"channel": "4H-SiC", "host": "Ca", "guest": "Ge", "share": 0.5, "nitrogen": 0}, "what": "one cell of amorphous CaGeO₃", "formula": "Ca23Ge23O69", "method": "Quenched from the melt with the learned potential PET-MAD, which also gave the vibrations, and relaxed with its cell in r²SCAN (our DFT code). The gap with vibrations is from one snapshot, so its difference from the gap at rest is noisy. A gap is at Γ. It passes over one filled level for every 20 anions, and up to as many empty ones that are spread over fewer than ten atoms. The optical permittivity is from r²SCAN in VASP.", "check_against_measurements": {"summary": "Barriers for holes were compared with 18 photoemission values from three groups, mostly of simple oxides on GaN. A change of insulator within one group's values was 0.63 eV off, against 1.03 eV for predicting no change, but among the metal oxides alone it was hardly better than predicting no change. Barriers for electrons failed the same check (1.6 eV off, no better than no change), and oxynitrides, the interface's own dipole and the other properties are unchecked.", "properties": {"barrier for holes": {"bar": "missed, with an error in a change of 0.63 eV, where 0.5 was allowed and predicting no change gives 1.03", "least_change_taken_as_resolved": "0.65 eV"}}, "failed": {"barrier for electrons": "an error in a change of 1.63 eV, against a bar of 0.50 and 1.60 for predicting no change"}}, "known_limit": "Against 12 measured cases on GaN and SiC, ten of this method's conduction edges were within about 0.8 eV, as often high as low. MgO's was about 3 eV too low, and that of an oxide of Al and Ti 1.5 eV too high. So a change in the barrier for electrons between insulators was no better than predicting none.", "caveats": ["By our own rule, a cell is partly crystallised if its cations' strongest Bragg peak is over half a perfect crystal's. Glassy ones have 0.15 to 0.4 of it, and some lie between.", "The hybrid's gaps of these glasses can miss those of real films by about 2 eV either way. Silica's is 9.9 eV against a measured 8.9 (Afanas'ev and Stesmans, 2000), and MgO's barriers on GaN are 2.3 eV for holes and 0.1 for electrons, against a measured 1.2 and 2.8 (Supardan and colleagues, 2019)."], "quench_ps": 13.8, "partly_crystallised": false, "density_g_cm3": 3.467, "optical_permittivity_zz": 2.849, "gap_ev": {"r2scan": 3.616, "hse06": 4.685, "dielectric_dependent_pbe0": 6.399, "dielectric_dependent_pbe0_with_vibrations": 6.114}, "cations": {"Ca": {"anions_around": 5.696, "median_bond_angstrom": 2.375}, "Ge": {"anions_around": 4.13, "median_bond_angstrom": 1.77}}, "largest_force_left_ev_angstrom": 0.017, "structure_from_learned_potential": {"lattice_angstrom": [[12.096, 0.0, 0.0], [0.0, 12.096, 0.0], [0.0, 0.0, 12.096]], "sites_fractional": [["O", 0.6869, 0.0269, 0.8655], ["O", 0.1544, 0.1354, 0.2813], ["O", 0.8036, 0.2186, 0.7713], ["O", 0.3202, 0.3156, 0.9553], ["Ca", 0.2091, 0.834, 0.3637], ["O", 0.6549, 0.619, 0.7442], ["O", 0.324, 0.5324, 0.8315], ["Ca", 0.5843, 0.0483, 0.2462], ["Ge", 0.4637, 0.2275, 0.6152], ["Ca", 0.793, 0.776, 0.3699], ["O", 0.3026, 0.0958, 0.1254], ["Ca", 0.0126, 0.4539, 0.0386], ["Ge", 0.5321, 0.8619, 0.054], ["O", 0.1206, 0.4702, 0.3739], ["Ca", 0.2992, 0.3736, 0.4321], ["O", 0.8741, 0.9142, 0.4723], ["Ca", 0.6602, 0.3943, 0.4908], ["Ge", 0.6468, 0.0915, 0.0031], ["Ca", 0.4034, 0.1579, 0.9893], ["Ca", 0.4966, 0.9895, 0.7537], ["O", 0.7415, 0.5545, 0.1395], ["O", 0.1496, 0.7406, 0.5096], ["O", 0.1004, 0.8901, 0.2124], ["O", 0.4759, 0.884, 0.1954], ["Ge", 0.3363, 0.8963, 0.9244], ["Ge", 0.1909, 0.5611, 0.8791], ["O", 0.966, 0.1461, 0.1646], ["O", 0.5892, 0.209, 0.902], ["O", 0.7442, 0.7533, 0.5613], ["O", 0.3878, 0.2825, 0.722], ["O", 0.6201, 0.7484, 0.0348], ["Ca", 0.1098, 0.0823, 0.5893], ["O", 0.3257, 0.2983, 0.2659], ["Ge", 0.2978, 0.1599, 0.2514], ["Ge", 0.8118, 0.4613, 0.2203], ["O", 0.9748, 0.2557, 0.3678], ["Ge", 0.7252, 0.8862, 0.8257], ["Ge", 0.1535, 0.041, 0.8265], ["O", 0.0466, 0.0261, 0.9262], ["O", 0.0998, 0.6838, 0.2473], ["O", 0.8368, 0.3389, 0.1387], ["O", 0.404, 0.5178, 0.1752], ["O", 0.6408, 0.3867, 0.7607], ["O", 0.5923, 0.5921, 0.5181], ["Ca", 0.9429, 0.4136, 0.479], ["Ge", 0.4587, 0.6577, 0.5119], ["O", 0.128, 0.9336, 0.7326], ["O", 0.2402, 0.9679, 0.4965], ["O", 0.9697, 0.3344, 0.6503], ["O", 0.0991, 0.3325, 0.1521], ["Ge", 0.8739, 0.231, 0.6375], ["Ge", 0.8528, 0.8511, 0.5977], ["Ge", 0.3247, 0.0816, 0.4795], ["Ge", 0.0518, 0.2377, 0.249], ["O", 0.184, 0.553, 0.0271], ["Ge", 0.4007, 0.6107, 0.2816], ["O", 0.784, 0.2614, 0.5288], ["O", 0.1455, 0.6836, 0.8176], ["O", 0.9551, 0.7543, 0.6387], ["O", 0.7951, 0.5113, 0.5949], ["Ca", 0.8806, 0.0712, 0.8636], ["Ca", 0.1292, 0.0276, 0.0973], ["O", 0.0085, 0.7363, 0.0416], ["Ca", 0.0395, 0.8229, 0.8796], ["O", 0.6442, 0.8827, 0.3415], ["O", 0.3923, 0.5587, 0.4201], ["O", 0.3676, 0.8522, 0.7891], ["O", 0.2502, 0.2026, 0.5044], ["O", 0.9502, 0.5189, 0.2111], ["O", 0.6011, 0.8367, 0.7811], ["O", 0.4069, 0.7774, 0.0003], ["O", 0.5703, 0.5269, 0.9214], ["O", 0.7515, 0.1411, 0.2656], ["Ca", 0.5673, 0.583, 0.0971], ["Ca", 0.215, 0.3169, 0.7983], ["Ca", 0.8539, 0.1107, 0.4233], ["Ge", 0.7062, 0.6209, 0.608], ["O", 0.1291, 0.1634, 0.7566], ["O", 0.386, 0.0822, 0.3446], ["Ca", 0.2374, 0.7843, 0.6736], ["Ge", 0.8266, 0.1926, 0.1562], ["O", 0.6491, 0.9601, 0.0767], ["Ca", 0.475, 0.6911, 0.8172], ["O", 0.7876, 0.1418, 0.0235], ["Ca", 0.8047, 0.7202, 0.0486], ["O", 0.8086, 0.9323, 0.7085], ["O", 0.5575, 0.1543, 0.099], ["O", 0.0914, 0.4521, 0.8578], ["Ca", 0.2371, 0.7208, 0.0913], ["Ge", 0.5272, 0.8089, 0.3112], ["O", 0.207, 0.8746, 0.9862], ["Ca", 0.448, 0.3986, 0.8573], ["O", 0.452, 0.7869, 0.4378], ["O", 0.8732, 0.7901, 0.2123], ["Ge", 0.6602, 0.2424, 0.7815], ["O", 0.4837, 0.3157, 0.5051], ["O", 0.8349, 0.8428, 0.906], ["O", 0.2917, 0.0439, 0.8764], ["O", 0.3169, 0.7224, 0.2608], ["Ge", 0.0105, 0.7843, 0.1771], ["O", 0.5921, 0.1748, 0.6736], ["O", 0.4016, 0.6777, 0.6374], ["O", 0.4299, 0.0845, 0.5831], ["Ca", 0.9475, 0.4921, 0.7414], ["Ge", 0.0417, 0.5705, 0.3142], ["Ca", 0.274, 0.3981, 0.1107], ["O", 0.0466, 0.5401, 0.5987], ["O", 0.5414, 0.6672, 0.2728], ["O", 0.9294, 0.104, 0.6029], ["Ge", 0.0325, 0.6678, 0.5428], ["O", 0.8197, 0.5144, 0.8841], ["O", 0.7775, 0.4412, 0.3554], ["O", 0.9532, 0.6386, 0.4161], ["O", 0.4676, 0.9681, 0.9612], ["Ge", 0.6861, 0.5081, 0.8385]]}, "structure_after_r2scan": {"lattice_angstrom": [[12.243, 0.253, 0.065], [0.253, 11.75, 0.087], [0.065, 0.087, 12.315]], "sites_fractional": [["O", 0.6875, 0.0365, 0.862], ["O", 0.1404, 0.1399, 0.2827], ["O", 0.8022, 0.2094, 0.7617], ["O", 0.3273, 0.3191, 0.9649], ["Ca", 0.2241, 0.8426, 0.3717], ["O", 0.6483, 0.6161, 0.7368], ["O", 0.3353, 0.5322, 0.8237], ["Ca", 0.5999, 0.0393, 0.2387], ["Ge", 0.4628, 0.223, 0.6201], ["Ca", 0.7988, 0.7607, 0.3663], ["O", 0.2948, 0.0881, 0.1362], ["Ca", 0.0298, 0.5109, 0.0474], ["Ge", 0.5291, 0.8601, 0.0477], ["O", 0.1304, 0.4583, 0.3804], ["Ca", 0.2972, 0.3735, 0.4365], ["O", 0.8599, 0.9133, 0.4591], ["Ca", 0.6522, 0.3944, 0.4913], ["Ge", 0.6464, 0.0959, 0.9998], ["Ca", 0.3983, 0.1524, 0.0058], ["Ca", 0.4958, 0.9897, 0.7549], ["O", 0.7544, 0.5813, 0.1491], ["O", 0.1576, 0.735, 0.5056], ["O", 0.1162, 0.8681, 0.2054], ["O", 0.4777, 0.8842, 0.1885], ["Ge", 0.3331, 0.8994, 0.9228], ["Ge", 0.2048, 0.5703, 0.8721], ["O", 0.9644, 0.1626, 0.1552], ["O", 0.5928, 0.2198, 0.9047], ["O", 0.7475, 0.7514, 0.5577], ["O", 0.389, 0.272, 0.7306], ["O", 0.6159, 0.7405, 0.0337], ["Ca", 0.1064, 0.1043, 0.6093], ["O", 0.3233, 0.2898, 0.2733], ["Ge", 0.2847, 0.152, 0.2609], ["Ge", 0.8076, 0.4704, 0.2286], ["O", 0.9592, 0.2708, 0.3533], ["Ge", 0.7282, 0.8924, 0.8186], ["Ge", 0.1448, 0.05, 0.8423], ["O", 0.0416, 0.0287, 0.9413], ["O", 0.1032, 0.6486, 0.2204], ["O", 0.8015, 0.3474, 0.1454], ["O", 0.4127, 0.5088, 0.1778], ["O", 0.635, 0.3802, 0.7488], ["O", 0.5928, 0.596, 0.5158], ["Ca", 0.929, 0.4176, 0.4789], ["Ge", 0.4587, 0.662, 0.5082], ["O", 0.1221, 0.9464, 0.7458], ["O", 0.2346, 0.9628, 0.5251], ["O", 0.966, 0.3169, 0.6354], ["O", 0.1015, 0.3478, 0.1495], ["Ge", 0.8664, 0.2181, 0.6276], ["Ge", 0.8491, 0.8561, 0.5873], ["Ge", 0.3172, 0.0751, 0.4939], ["Ge", 0.0445, 0.2538, 0.2419], ["O", 0.2048, 0.5682, 0.0177], ["Ge", 0.407, 0.6021, 0.2831], ["O", 0.7763, 0.2528, 0.5228], ["O", 0.1566, 0.6948, 0.8078], ["O", 0.9615, 0.7661, 0.6261], ["O", 0.7911, 0.5026, 0.5921], ["Ca", 0.8792, 0.0732, 0.8781], ["Ca", 0.1245, 0.0272, 0.1051], ["O", 0.9969, 0.7226, 0.0404], ["Ca", 0.0431, 0.8225, 0.8837], ["O", 0.649, 0.8672, 0.3252], ["O", 0.3994, 0.5554, 0.4225], ["O", 0.3659, 0.8589, 0.789], ["O", 0.2459, 0.2043, 0.5148], ["O", 0.9495, 0.5018, 0.2287], ["O", 0.6051, 0.8371, 0.7911], ["O", 0.4074, 0.7784, 0.9978], ["O", 0.5768, 0.5198, 0.9182], ["O", 0.7561, 0.1308, 0.2606], ["Ca", 0.5815, 0.5687, 0.0945], ["Ca", 0.2252, 0.3168, 0.8158], ["Ca", 0.8606, 0.1077, 0.4124], ["Ge", 0.7044, 0.6196, 0.605], ["O", 0.1146, 0.1796, 0.7779], ["O", 0.357, 0.0571, 0.355], ["Ca", 0.2362, 0.8046, 0.6665], ["Ge", 0.8217, 0.1985, 0.155], ["O", 0.6522, 0.953, 0.0651], ["Ca", 0.4737, 0.6885, 0.8114], ["O", 0.7835, 0.1439, 0.0264], ["Ca", 0.7928, 0.7636, 0.0637], ["O", 0.7978, 0.9353, 0.6966], ["O", 0.5565, 0.1524, 0.099], ["O", 0.1024, 0.4652, 0.8602], ["Ca", 0.2533, 0.7278, 0.099], ["Ge", 0.529, 0.8027, 0.3019], ["O", 0.2057, 0.8733, 0.9839], ["Ca", 0.457, 0.39, 0.8623], ["O", 0.4529, 0.7918, 0.4274], ["O", 0.8879, 0.8041, 0.2183], ["Ge", 0.6593, 0.2322, 0.7785], ["O", 0.48, 0.3143, 0.512], ["O", 0.8395, 0.858, 0.9011], ["O", 0.2819, 0.0537, 0.8882], ["O", 0.3179, 0.7172, 0.2676], ["Ge", 0.0182, 0.7707, 0.1733], ["O", 0.5885, 0.1612, 0.6788], ["O", 0.4023, 0.6919, 0.6306], ["O", 0.4297, 0.0785, 0.5839], ["Ca", 0.957, 0.4697, 0.7423], ["Ge", 0.0483, 0.5567, 0.3165], ["Ca", 0.2776, 0.4012, 0.1167], ["O", 0.04, 0.5364, 0.5979], ["O", 0.5428, 0.6568, 0.2687], ["O", 0.9302, 0.0901, 0.5897], ["Ge", 0.0397, 0.6684, 0.5402], ["O", 0.8187, 0.4943, 0.8635], ["O", 0.7653, 0.4588, 0.361], ["O", 0.9666, 0.6413, 0.4119], ["O", 0.4651, 0.9711, 0.9575], ["Ge", 0.6855, 0.499, 0.8272]]}, "run_times": ["r²SCAN and HSE06 on the channel's crystal in our DFT code (8 atoms): 8 s on 16 vCPUs (Intel Xeon).", "melt, quench and vibrations of the glass with PET-MAD, 6 runs (115 atoms): 1,063 to 2,208 s each on 4 vCPUs (AMD EPYC, Intel Xeon).", "r²SCAN relaxation of the glass in our DFT code, 6 runs (115 atoms): 209 to 1,863 s each on 16 vCPUs (Intel Xeon).", "levels of the glass in our DFT code, once with HSE06 and twice with dielectric-dependent PBE0, 6 runs (115 atoms): 537 to 1,108 s each on 16 vCPUs (Intel Xeon).", "melt and quench of the insulator on the channel with PET-MAD, 10 runs (285 atoms): 539 to 1,440 s each on 16 vCPUs (AMD EPYC, Intel Xeon).", "r²SCAN relaxation of the stack in our DFT code, 10 runs (381 atoms): 251 to 680 s each on 16 vCPUs (Intel Xeon)."]}